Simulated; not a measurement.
{"formula": "K2CuAuI6", "space_group": "I4/mmm", "property": "Bader charges", "method": {"name": "r²SCAN+rVV10, with Bader's analysis of the density", "program": "our DFT code", "known_error": "In our tests on over 100 crystals, our DFT code's and VASP's mean charges of an element differed by 0.01 e in the median, and by about 0.3 e at most, in perchlorates, where our DFT code's match a calculation with all the electrons."}, "notes": ["Sites are numbered by element in the order of the structure's list, and are given only where an element's atoms differ by 0.05 e or more.", "A Bader charge is not an oxidation state: in a salt it's usually smaller, and in an alloy it also counts how the atoms share the space.", "Our own script averages the atoms' charges, and gives any maximum of the density on a bond between two like atoms of a non-metal or metalloid to those atoms.", "The values leave out spin–orbit coupling.", "The remaining notes are on the crystal's structure and ground state.", "r²SCAN binds monovalent Cu in halides too weakly against divalent Cu and the metal, by 0.3 to 0.5 eV for each Cu atom in our tests against measurement. So it makes the real CuCl, CuBr and CuI unstable, and halides with less Cu too stable.", "r²SCAN+rVV10 puts Cu's and Ag's filled d levels too high, so such a compound's gap is typically 1 to 2 eV too narrow, and can close."], "values": {"mean_charges_e": {"K": 0.89, "Cu": 0.43, "Au": 0.11, "I": -0.39}, "charges_of_unlike_sites_e": {"I1": -0.5, "I2": -0.33}, "mean_basin_volumes_Å3": {"K": 26.6, "Cu": 14.3, "Au": 22.1, "I": 47.6}}, "structure": {"cell": {"a": 8.019, "c": 11.671}, "sites": [["K", "4d", 0, 0.5, 0.25], ["Cu", "2a", 0, 0, 0], ["Au", "2b", 0, 0, 0.5], ["I", "4e", 0, 0, 0.2132], ["I", "8h", 0.2635, 0.2635, 0]], "relaxed_in": "r²SCAN+rVV10", "starting_structure": "a calculated one from the Alexandria database"}, "ground_state": {"method": "r²SCAN+rVV10", "program": "our DFT code", "energy_above_hull_meV_per_atom": 52, "magnetic_order": "none"}, "run_times": {"this_property": ["Our DFT code, r²SCAN+rVV10 single point with Bader charges (10 atoms, 5×5×5 k-mesh): 45 s on 4 vCPUs (Intel Xeon)."]}}